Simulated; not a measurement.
{"property": "XPS core-level shifts at a defect", "host": "monoclinic HfO₂", "formula": "HfO2", "space_group": "P2_1/c", "defect": "Ca on a site of Hf next to Zr on a site of Hf", "symbol": "Ca_Hf–Zr_Hf(-2)", "charge": -2, "series": ["Core-level shifts of Ca in monoclinic HfO₂", "Core-level shifts of Zr in monoclinic HfO₂", "Core-level shifts of the host's atoms around a guest on a site of Hf next to Zr on a site of Hf in monoclinic HfO₂"], "method": "Every value is calculated by DFT, and not measured, in the plane-wave PAW program VASP 6.6.1. The cell has 144 sites, on a lattice from r²SCAN in our DFT code, with one mean-value k-point, a cutoff of 410 eV and the PAW files Ca_sv, Hf_sv_GW, O and Zr_sv. The start is the lowest state of this charge in an earlier search of many sites, shapes and spins, in r²SCAN and HSE06. Its relaxation is in the meta-GGA r²SCAN, as a closed shell. That state's bonds, charges and core levels are used to choose at most three atoms, within 5.5 Å of the defect. On that structure, r²SCAN, the screened hybrid HSE06 and the GGA PBEsol give each one's binding energy as the difference of two total energies (ΔSCF), without and with a whole core hole. Its electron leaves the cell, the valence electrons relax, and the atoms and the other core electrons are held. The hole has no spin, and there is no spin–orbit coupling. Such an energy holds a constant of the PAW file, so only its shift is given, from a reference in the same supercell. Our own code aligns each cell with the perfect one by its far atoms' core levels, and takes out the potential of a charged defect's images, as Kumagai and Oba's point charges (Phys. Rev. B 89, 195205) in the crystal's calculated static permittivity. Bader charges are from critic2, with the smooth valence density summed in the whole density's basins, so they can differ from all-electron ones. The warm-ups start from neutral atoms' density, which in a charged cell draws a harmless warning from VASP's mixer (BRMIX).", "definitions": "A positive shift is to a higher binding energy. It's that between two peaks of one sample, with one Fermi level, in the limit of few defects. A defect that moves the Fermi level also moves all the peaks together, which isn't counted. A charged defect's own potential is counted, with no screening by free carriers or by a nearby defect of the other sign. The initial-state part is from the Kohn–Sham core level in the ground state, and the screening part is the rest, which is negative where the electrons screen the hole better than at the reference. The final state is the one that an SCF with a closed shell reached, and there are no satellites, widths or intensities. Few atoms lie beside a dilute defect, so a shift doesn't show that its peak could be seen. A small v is a vacancy.", "lab_check": "This method missed its lab check, whose mark was a mean miss of 25%. On 36 shifts of a host's atom with one or two known bonds changed, r²SCAN's mean miss was 0.63 eV, or 56% of the measured shifts' mean size (59% in HSE06 and 52% in PBEsol). Of the 34 that were measured at 0.3 eV or more, it gave 33 the right sign and 1 almost no shift, but it gave the smaller shift of Si–H in silicon the wrong sign. All are lines of O, C, Si, Ge or As, so no metal's line was checked, and none was measured at a lone defect in a bulk crystal. They are of the same bond at a surface, at an interface or in a film, where its strain, screening and charge differ. Our shift was too large in 13 of the 14 where our defect was charged (mostly O–H), and too small in 15 of the 22 where it was neutral. On 6 shifts between two forms of a guest, mostly in heavily doped or implanted samples, r²SCAN's mean miss was 2.55 eV (89%), with every sign right. Most of that miss is from two shifts in SiO₂ between forms of opposite charge, which it made about 2.5 times too large.", "known_error": "In our tests in r²SCAN, a cell about twice as large moved 35 shifts at 16 charged defects by a mean 0.02 eV (1.5% of their mean size) and at most 0.08, and 12 shifts at 6 neutral ones by a mean 0.04 eV (6%) and at most 0.15, at a deep defect in silicon. A cutoff of 600 eV with harder PAW files for the light elements moved 20 shifts by a mean 0.01 eV (0.7%). Like atoms' core levels in the perfect cells differ by up to 0.04 eV, and mostly by under 0.01, so a shift of under 0.1 eV means little. Searching 61 defects again, with three times the random moves, found a lower state at 7 of their 183 stable charges (4%).", "lines": [{"line": "Ca 2p", "atom": "Ca1", "which": "the defect's own Ca", "neighbours_in_r²SCAN": "7 O at 2.20 to 2.40 Å", "Bader_charge_in_r²SCAN_e": 1.56, "against": "the line of Ca_Hf(-2) in the same crystal", "shift_eV": {"r²SCAN": 0.03, "HSE06": 0.03, "PBEsol": 0.03}, "agreement_between_methods": "The three methods agree that it's within 0.1 eV of zero. They span 0.00 eV.", "parts_in_r²SCAN_eV": {"initial_state": 0.04, "screening": -0.01}, "alignment_and_images_included_in_r²SCAN_eV": 0.03, "reference_sites_in_r²SCAN": [{"neighbours": "7 O at 2.20 to 2.40 Å", "Bader_charge_e": 1.56}]}, {"line": "Zr 3d", "atom": "Zr2", "which": "the defect's own Zr", "neighbours_in_r²SCAN": "7 O at 1.96 to 2.30 Å", "Bader_charge_in_r²SCAN_e": 2.63, "against": "the line of Zr_Hf(0) in the same crystal", "shift_eV": {"r²SCAN": -0.59, "HSE06": -0.62, "PBEsol": -0.58}, "agreement_between_methods": "The three methods agree on the sign. They span 0.04 eV, or 7% of their mean size.", "parts_in_r²SCAN_eV": {"initial_state": -0.61, "screening": 0.02}, "alignment_and_images_included_in_r²SCAN_eV": -0.42, "reference_sites_in_r²SCAN": [{"neighbours": "7 O at 2.05 to 2.26 Å", "Bader_charge_e": 2.66}]}, {"line": "O 1s", "atom": "O3", "which": "the O whose bonds the defect changes most, or one of several such, which is on or near a site of its own, 2.0 Å from the nearest part of the defect", "neighbours_in_r²SCAN": "1 Zr at 1.96 Å, 1 Hf at 2.05 Å and 1 Ca at 2.21 Å", "Bader_charge_in_r²SCAN_e": -1.28, "against": "the line of O on the same kind of site in the perfect crystal", "shift_eV": {"r²SCAN": -1.0, "HSE06": -1.03, "PBEsol": -0.96}, "shift_from_the_mean_line_of_all_its_sites_eV": {"r²SCAN": -1.24, "HSE06": -1.29, "PBEsol": -1.2}, "agreement_between_methods": "The three methods agree on the sign. They span 0.07 eV, or 7% of their mean size.", "parts_in_r²SCAN_eV": {"initial_state": -0.95, "screening": -0.05}, "alignment_and_images_included_in_r²SCAN_eV": -0.41, "reference_sites_in_r²SCAN": [{"share": 0.5, "neighbours": "4 Hf at 2.14 to 2.25 Å", "Bader_charge_e": -1.35, "shift_from_the_mean_eV": 0.24}, {"is_this_atom's": true, "share": 0.5, "neighbours": "3 Hf at 2.04 to 2.14 Å", "Bader_charge_e": -1.29, "shift_from_the_mean_eV": -0.24}]}], "structure_in_r²SCAN": {"shape": "One Ca lies on a 7-fold site of Hf, with 7 O at 2.20 to 2.40 Å. One Zr lies on a 7-fold site of Hf, with 7 O at 1.96 to 2.30 Å. Those two atoms are 3.94 Å apart.", "largest_force_eV_per_Å": 0.03, "triplet_above_the_closed_shell_at_this_structure_and_k_point_eV": 4.68, "nearest_and_most_shifted_atoms": {"columns": "atom, x, y and z (Å from the defect's middle), Bader charge (e), and initial-state shift (eV; Ca 2p, Hf 4f, O 1s and Zr 3d) from its own site in the perfect crystal, or for one of the defect's own atoms from its reference", "rows": ["Ca1 -1.444 -1.321 0.221 +1.56 +0.04", "Zr2 1.444 1.321 -0.220 +2.63 -0.61", "O3 -0.244 0.378 -0.526 -1.28 -0.95", "O4 0.316 2.896 0.493 -1.30 -0.36", "O5 0.747 1.997 -2.165 -1.30 -0.42", "O6 2.143 -0.152 1.220 -1.36 -0.37", "O7 0.448 -2.394 0.558 -1.29 -0.94", "O8 3.066 2.457 -1.204 -1.36 -0.35", "O9 2.562 -0.248 -1.419 -1.36 -0.31", "O10 -2.163 -2.847 -1.297 -1.34 -0.79", "O11 2.617 2.382 1.445 -1.36 -0.34", "O12 -0.647 -0.591 2.274 -1.29 -0.85", "O13 -2.622 -2.923 1.471 -1.34 -0.65", "O14 -3.122 -0.077 1.306 -1.35 -0.84", "O15 -2.652 -0.156 -1.498 -1.35 -0.80", "Hf16 -0.993 0.886 -2.365 +2.63 -0.52", "Hf17 1.011 -1.704 2.394 +2.63 -0.59"]}, "references": {"Ca_Hf(-2)": "One Ca lies on a 7-fold site of Hf, with 7 O at 2.20 to 2.40 Å.", "Zr_Hf(0)": "One Zr lies on a 7-fold site of Hf, with 7 O at 2.05 to 2.26 Å."}, "primitive_cell_Å": ["5.1136 0.0000 -0.0068", "0.0000 5.1816 0.0000", "-0.8647 0.0000 5.2237"], "supercell_matrix": [[-1, 2, -1], [1, 2, 1], [2, -1, -1]], "nearest_image_Å": 12.4}, "run_times": ["r²SCAN relaxation in VASP, with core levels and a triplet's single point, 3 runs (144 atoms): 491 to 862 s each on 16 vCPUs (AMD EPYC, Intel Xeon).", "r²SCAN relaxation of the perfect cell in VASP, with core levels and Bader charges (144 atoms): 341 s on 16 vCPUs (AMD EPYC).", "r²SCAN single point in VASP, and its Bader charges in critic2, 4 runs (144 atoms): 203 to 294 s each on 16 vCPUs (AMD EPYC, Intel Xeon).", "r²SCAN single points without a core hole and with each, in VASP, from a semilocal warm-up, 4 runs (144 atoms): 433 to 1,233 s each on 16 vCPUs (AMD EPYC, Intel Xeon).", "HSE06 single point without a core hole, in VASP, from a semilocal warm-up, 4 runs (144 atoms): 1,096 to 2,156 s each on 16 vCPUs (AMD EPYC, Intel Xeon).", "HSE06 single point with a core hole, in VASP, from a semilocal warm-up, 7 runs (144 atoms): 1,126 to 1,900 s each on 16 vCPUs (AMD EPYC, Intel Xeon).", "PBEsol single points without a core hole and with each, in VASP, from a semilocal warm-up, 4 runs (144 atoms): 370 to 609 s each on 16 vCPUs (AMD EPYC, Intel Xeon).", "PBEsol single point without a core hole, in VASP, from a semilocal warm-up (144 atoms): 222 s on 16 vCPUs (AMD EPYC)."]}